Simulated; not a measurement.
{"formula": "Na2Ca3B5O8(SO4)2(OH)2Cl", "space_group": "C2/c", "property": "relaxed structure and formation energy", "method": {"name": "r²SCAN", "program": "dft", "known_error": "On oxides and halides in our tests, it missed measured formation enthalpies by 0.07 eV per atom and volumes by 1% on average. Its competing phases and elements may have used any of our builds. Put on one zero, their energies agreed within 0.13 meV per atom in nine of ten, but about one magnetic run in fifty ended in another state."}, "notes": ["The hull is built from a list of measured and predicted phases of these elements, in the same method. Most of those were relaxed by a learned potential and then loosely by DFT, which in a few left the potential's cell as it was.", "A label such as Ca1 counts that element's sites, in the structure's order.", "Our list of phases has no other structure of this formula, so none was compared.", "The gap in r²SCAN is typically 20 to 30% too narrow, by our tests."], "values": {"formation_energy_eV_per_atom": -2.421, "energy_above_hull_meV_per_atom": 0, "cohesive_energy_eV_per_atom": 5.52, "band_gap_eV": 6.37, "gap_is_direct": false, "least_direct_gap_eV": 6.38, "density_g_per_cm3": 2.75, "volume_Å3_per_atom": 11.17, "magnetic_order": "none", "dimensions_of_bonding": 3, "is_polar": false, "nearest_neighbours_Å": {"H–O": 0.97, "B–O": 1.36, "S–O": 1.46, "H–Cl": 2.2, "Ca–O": 2.36, "Na–O": 2.38}, "neighbours": {"Na": "6 O at 2.38 to 2.80 Å and 1 Cl at 3.01 Å [1 more O at 3.17 Å]", "Ca1": "8 O at 2.40 to 2.61 Å", "Ca2": "7 O at 2.36 to 2.53 Å and 1 Cl at 2.84 Å [1 more O at 3.31 Å]", "H": "1 O at 0.97 Å, facing 1 Cl at 2.20 Å (O–H···Cl 159°)", "B1 and B2": "4 O at 1.45 to 1.51 Å", "B3": "3 O (2 at 1.36 and 1 at 1.38 Å)", "S": "4 O at 1.46 to 1.50 Å", "Cl": "2 H at 2.20 Å (bonded to other atoms), 2 Ca at 2.84 Å and 2 Na at 3.01 Å", "O1": "1 S at 1.50 Å, 2 Ca at 2.40 and 2.52 Å and 1 Na at 2.41 Å", "O2 and O6": "2 B at 1.36 to 1.49 Å (118 to 123° apart) and 1 Ca at 2.46 to 2.52 Å", "O3": "2 B at 1.38 and 1.51 Å (119° apart) and 2 Ca at 2.51 and 2.61 Å", "O4": "1 S at 1.49 Å, 2 Na at 2.38 and 2.42 Å and 1 Ca at 2.47 Å", "O5": "1 S at 1.46 Å and 1 Ca at 2.38 Å", "O7": "1 H at 0.97 Å, 1 B at 1.47 Å, 1 Na at 2.43 Å and 1 Ca at 2.53 Å", "O8": "2 B at 1.36 and 1.50 Å (122° apart), 1 Ca at 2.47 Å and 1 Na at 2.66 Å", "O9": "1 S at 1.48 Å, 1 Ca at 2.36 Å and 1 Na at 2.80 Å"}, "shortest_distances_of_other_pairs_Å": {"Ca–B": 2.92, "Na–B": 3.07, "Ca–S": 3.08, "Na–S": 3.13, "Na–Na": 3.52, "Na–Ca": 3.71}, "lowest_mixture_of_other_formulas": [{"formula": "CaSO4", "space_group": "Cmcm", "share_of_atoms": 0.273, "formation_energy_eV_per_atom": -2.392, "structure_is_from": "the Materials Project"}, {"formula": "CaB3O5(OH)", "space_group": "Pna2_1", "share_of_atoms": 0.25, "formation_energy_eV_per_atom": -2.617, "structure_is_from": "the Materials Project"}, {"formula": "Ca2B8O13(OH)2", "space_group": "P-1", "share_of_atoms": 0.204, "formation_energy_eV_per_atom": -2.617, "structure_is_from": "the Materials Project"}, {"formula": "Na2SO4", "space_group": "Fddd", "share_of_atoms": 0.106, "formation_energy_eV_per_atom": -1.969, "structure_is_from": "the Materials Project"}, {"formula": "CaB3O4(OH)3", "space_group": "P2_1/c", "share_of_atoms": 0.106, "formation_energy_eV_per_atom": -2.289, "structure_is_from": "the Materials Project"}, {"formula": "NaCl", "space_group": "Fm-3m", "share_of_atoms": 0.061, "formation_energy_eV_per_atom": -2.098, "structure_is_from": "the Materials Project"}], "energy_above_that_mixture_meV_per_atom": -1}, "measured": ["Measured at an unlisted temperature: a = 10.210 Å, b = 7.840 Å, c = 18.790 Å and β = 93.50° (Neues Jahrbuch für Mineralogie, Monatshefte, page 157, 1967; COD 9009267). The relaxed volume is 1.8% smaller. In the measured cell, the relaxed fractional coordinates put every atom but H within 0.04 Å of its measured place, and every H within 0.67 Å. A measured place of H is often rough, above all where it was found with X-rays, which hardly see H and put it too near the atom that it is bonded to.", "Measured: density 2.75 g/cm³ (heidornite).", "Measured: density 2.753 g/cm³ (heidornite, single crystal).", "Measured: density 2.698 g/cm³ (heidornite, single crystal, calculated from X-ray cell).", "Measured: volume 11.37 Å³/atom (diffraction)."], "structure": {"cell": {"a": 10.088, "b": 7.825, "c": 18.704, "beta": 92.82}, "sites": [["Na", "8f", 0.157, 0.2775, 0.0764], ["Ca", "4e", 0, 0.3928, 0.25], ["Ca", "8f", 0.0879, 0.2595, 0.5975], ["H", "8f", 0.1523, 0.0551, 0.423], ["B", "4e", 0, 0.8067, 0.25], ["B", "8f", 0.1658, 0.0137, 0.8175], ["B", "8f", 0.2397, 0.2694, 0.7496], ["S", "8f", 0.1376, 0.477, 0.4223], ["Cl", "4a", 0, 0, 0], ["O", "8f", 0.0128, 0.4548, 0.3759], ["O", "8f", 0.0397, 0.1017, 0.8151], ["O", "8f", 0.1105, 0.3114, 0.7297], ["O", "8f", 0.1352, 0.345, 0.9499], ["O", "8f", 0.1383, 0.3542, 0.4809], ["O", "8f", 0.154, 0.1425, 0.2725], ["O", "8f", 0.22, 0.0338, 0.3891], ["O", "8f", 0.2291, 0.3709, 0.2096], ["O", "8f", 0.2471, 0.0446, 0.6223]], "relaxed_in": "r²SCAN", "before_relaxation": {"source": "a calculated one from the Materials Project", "space_group": "C2/c", "cell": {"a": 10.232, "b": 7.918, "c": 18.982, "beta": 93.15}, "sites": [["Na", "8f", 0.1506, 0.2688, 0.0781], ["Ca", "4e", 0, 0.39, 0.25], ["Ca", "8f", 0.0868, 0.2591, 0.5971], ["H", "8f", 0.1566, 0.0371, 0.4243], ["B", "4e", 0, 0.8107, 0.25], ["B", "8f", 0.1697, 0.016, 0.8181], ["B", "8f", 0.2376, 0.2687, 0.7485], ["S", "8f", 0.1384, 0.4776, 0.4227], ["Cl", "4a", 0, 0, 0], ["O", "8f", 0.0149, 0.4551, 0.3755], ["O", "8f", 0.0425, 0.0989, 0.8146], ["O", "8f", 0.1087, 0.3066, 0.7284], ["O", "8f", 0.1351, 0.3448, 0.9498], ["O", "8f", 0.1384, 0.3556, 0.4807], ["O", "8f", 0.1589, 0.1415, 0.2744], ["O", "8f", 0.2242, 0.0255, 0.3897], ["O", "8f", 0.2273, 0.3686, 0.2101], ["O", "8f", 0.2462, 0.0434, 0.6207]]}}, "notes_on_the_results": {"notes": ["DFT reaches this structure both by itself and after a learned potential has taken the relaxation's first steps. No distortion of lower symmetry was looked for, except any that an order of spins or orbitals brings, so the crystal may be unstable against one.", "Through its 1 Cl and 6 O, Na shares edges with 1 Na, 4 Ca, 1 B and 1 S, and corners with 1 Na, 1 Ca, 1 B and 2 S. Through its 8 O, Ca1 shares edges with 2 Na, 2 Ca and 3 B, and corners with 6 B and 2 S. Through its 1 Cl and 7 O, Ca2 shares edges with 3 Na, 1 Ca, 1 B and 1 S, and corners with 1 Na, 1 Ca, 3 B and 2 S. Through its 4 O, B1 shares edges with 3 Ca, and corners with 4 B (B–O–B 118 to 119°). Through its 4 O, B2 shares an edge with 1 Na, and corners with 4 Ca and 3 B (B–O–B 118 to 123°). Through its 3 O, B3 shares an edge with 1 Ca, and corners with 1 Na, 2 Ca and 3 B (B–O–B 119 to 123°). Through its 4 O, S shares edges with 1 Na and 1 Ca, and corners with 2 Na and 3 Ca.", "The formation energy is relative to bcc Na, fcc Ca, H₂ molecules, α-rhombohedral B, orthorhombic S₈, Cl₂ molecules and O₂ molecules.", "The relaxed crystal is itself among the listed phases, one from the Materials Project, and the Materials Project or the COD lists a sample in its space group.", "No moments survive from a start with parallel spins.", "The band gap is indirect, from a point near k = (0.56, 0, −0.14) to Γ. The least direct gap lies at Γ. Here k is in the reciprocal axes of the conventional cell."]}, "run_times": {"relaxation_and_ground_state": ["The learned potential PET-MAD, first guess at the structure, which DFT may not use (66 atoms): 15 s on 4 vCPUs (Intel Xeon).", "r²SCAN single point, 3 runs (66 atoms): from 14 s (15 k-points, spin-polarised) to 28 s (50 k-points) on 16 vCPUs (AMD EPYC), summing to 63 s.", "r²SCAN relaxation, 2 runs (66 atoms): 16 s (9 k-points, 6 steps) and 23 s (16 k-points, 8 steps) on 16 vCPUs (AMD EPYC).", "r²SCAN single point with band energies, 2 runs (66 atoms, 16 k-points): 17 s (bands at 15 k-points) and 40 s (bands at 51 k-points) on 16 vCPUs (AMD EPYC).", "Together these used 43 vCPU-minutes."]}}